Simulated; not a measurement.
{"formula": "CsCaP3O9", "space_group": "Pnma", "property": "Bader charges", "method": {"name": "r²SCAN, with Bader's analysis of the density", "program": "our DFT code", "known_error": "In our tests on over 100 crystals, our DFT code's and VASP's mean charges of an element differed by 0.01 e in the median, and by about 0.3 e at most, in perchlorates, where our DFT code's match a calculation with all the electrons."}, "notes": ["Sites are numbered by element in the order of the structure's list, and are given only where an element's atoms differ by 0.05 e or more.", "A Bader charge is not an oxidation state: in a salt it's usually smaller, and in an alloy it also counts how the atoms share the space.", "Our own script averages the atoms' charges, and gives any maximum of the density on a bond between two like atoms of a non-metal or metalloid to those atoms.", "The remaining notes are on the crystal's structure and ground state.", "The gap in r²SCAN is typically 20 to 30% too narrow, by our tests."], "values": {"mean_charges_e": {"Cs": 0.92, "Ca": 1.7, "P": 3.86, "O": -1.58}, "charges_of_unlike_sites_e": {"O1": -1.55, "O2": -1.62, "O3": -1.57, "O4": -1.56, "O5": -1.56, "O6": -1.6}, "mean_basin_volumes_Å3": {"Cs": 35.8, "Ca": 12.0, "P": 3.0, "O": 17.8}}, "structure": {"cell": {"a": 9.978, "b": 7.581, "c": 12.726}, "sites": [["Cs", "4c", 0.1075, 0.25, 0.0861], ["Ca", "4c", 0.4874, 0.25, 0.7231], ["P", "4c", 0.2133, 0.25, 0.5423], ["P", "8d", 0.2498, 0.0526, 0.3517], ["O", "4c", 0.1122, 0.25, 0.6267], ["O", "4c", 0.2886, 0.25, 0.3146], ["O", "4c", 0.3593, 0.25, 0.5675], ["O", "8d", 0.1218, 0.0443, 0.8659], ["O", "8d", 0.1463, 0.5184, 0.2795], ["O", "8d", 0.1817, 0.0861, 0.4646]], "relaxed_in": "r²SCAN", "starting_structure": "a measured one from the Crystallography Open Database"}, "ground_state": {"method": "r²SCAN", "program": "our DFT code", "energy_above_hull_meV_per_atom": 0, "magnetic_order": "none"}, "notes_on_the_results": {"notes": ["The basins leave out 10% of the cell, where the density is under 0.001 electrons per bohr³."]}, "run_times": {"this_property": ["Our DFT code, r²SCAN single point with Bader charges (56 atoms, 54 k-points): 60 s on 16 vCPUs (AMD EPYC)."]}}